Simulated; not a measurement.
{"formula": "WSe2", "space_group": "P6_3/mmc", "property": "the electronic and static permittivities, Born charges and optical vibrations at Γ", "method": {"name": "the dielectric response, starting from the crystal as relaxed in PBE+D3", "program": "our DFT code", "run_in": "PBE+D3", "as_run": ["Our DFT code calculated the response to a field and the vibrations at Γ by perturbation theory in PBE+D3, for the relaxed crystal. The k-mesh may be coarse for the vibrations. It wasn't refined further, since a small error in their forces would change the static permittivity by under 4%."], "by_quantity": ["birefringence: PBE+D3, of the electrons alone, at long wavelengths; in size", "refractive index: PBE+D3, of the electrons alone, at long wavelengths"], "in_general": "Perturbation theory gives the electronic permittivity and, except in most magnets, the Born charges. Where it can't take the ground state's functional, another stands in. Harmonic vibrations give the ions' part. Against measurements, r²SCAN's electronic permittivity was typically 5% off (HSE06's 2%), at worst 31% high or 66% low, and the top frequency 3%. Across 120 crystals, r²SCAN's static permittivity was typically 4% off below 20, and 21% above. Our DFT code gives the electrons' response and force constants. A repeat uses VASP. Our own scripts take slopes where runs give only forces or Berry phases, impose symmetry and sum rules, find the modes, and apply Gonze and Lee's formulas."}, "caution": "Some of these results are doubtful; see the notes after them.", "structure": {"cell": {"a": 3.279, "c": 12.786}, "sites": [["W", "2c", "1/3", "2/3", 0.25], ["Se", "4f", "1/3", "2/3", 0.6183]], "relaxed_in": "PBE+D3", "starting_structure": "a measured one from the Crystallography Open Database"}, "values": {"electronic_permittivity": 13.06, "static_permittivity": 13.3, "refractive_index": 3.614, "birefringence": 1.081, "lowest_optical_vibration_at_Γ_in_cm⁻¹": 26, "highest_vibration_at_Γ_without_the_longitudinal_shift_in_cm⁻¹": 306, "highest_vibration_at_Γ_with_the_longitudinal_shift_in_cm⁻¹": 306}, "notes_on_the_results": {"notes": ["Our DFT code calculated the response to a field and the vibrations at Γ by perturbation theory in PBE+D3, for the relaxed crystal. The k-mesh may be coarse for the vibrations. It wasn't refined further, since a small error in their forces would change the static permittivity by under 4%.", "Electronic permittivity ε∞, with the ions held: 15.51 in the plane of a and b and 8.17 along c, with a mean of 13.06. Well below the gap and above the vibrations, the mean gives a refractive index of 3.614, and the birefringence is 1.081, with the lower index for a field along c.", "Born charges in e, as means over directions: W −1.11 (principal values −1.25, −1.25 and −0.83), Se +0.55.", "Static permittivity, with the ions free and the cell held: 15.8 in the plane of a and b and 8.24 along c, with a mean of 13.3. Of the 0.20 that the ions add to the mean, 0.17 comes from the vibration at 243 cm⁻¹ (kinetic energy 54% Se and 46% W) and 0.02 from that at 302 cm⁻¹ (54% Se and 46% W). The polar vibrations' mean frequency, weighted by what each adds and taken over inverse squares, is 249 cm⁻¹.", "Optical vibrations at Γ, without the longitudinal shift, in cm⁻¹: 26 (×2), 45, 171 (×2), 173 (×2), 243 (×2), 243* (×2), 245, 251, 302*, 306. Those marked * are infrared-active. The lowest one's kinetic energy is 54% W and 46% Se, and the highest one's 55% Se and 45% W. With the field that a long polar wave brings, the polar vibrations reach 304 cm⁻¹ at most, so the highest frequency is still the 306 of one that isn't polar."]}, "run_times": {"this_calculation": ["Our DFT code, PBE+D3 DFPT Γ-point phonons, permittivity and Born charges with their ground state (6 atoms, 192 k-points, 256-point k-mesh for the field's response in a reduced basis): 51 s on 4 vCPUs (AMD EPYC)."]}}